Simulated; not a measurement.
{"formula": "FePd8Al2", "space_group": "C2/m", "property": "orbital make-up of the electronic states", "method": {"name": "r²SCAN, with Löwdin's projections of the states", "program": "our DFT code", "known_error": "In our tests on 61 crystals, our DFT code and VASP agreed within 0.05 eV on a centre and 1 point on a share nine times in ten, but another choice of orbitals often changes a share by 10 to 60% of itself, and typically moves a centre by 0.1 eV, or by 0.3 for an early metal's d and 0.7 for a metal's p."}, "notes": ["Our DFT code projects the states on free atoms' orbitals, made orthogonal by Löwdin's method, and our own script averages over energy, so counts and shares are approximate.", "A shell's centre is the mean energy of the middle 80% of its filled states, over all its element's atoms, and its marks are the means around their 10% and 90% points. Its count includes its share of the bonds, so a formally empty shell has one too.", "Energies are from the Fermi level, and states are counted down to −12 eV, or −17 for Al 3p. A shell may have gaps between its marks, so its centre is a mean and needn't be a level. Weight in a distant band can pull a mark far out, and the centre too.", "Densities of states are of both spins, and are converged to about 5%, except beside narrow peaks and in dips. Those at the Fermi level are averaged over about 0.1 eV, so beside a steep edge they take in its tail.", "The rest of the states lies in shells that aren't named, such as most elements' outer s, or in no orbital, as between the atoms. Most metals' empty p shells aren't projected on, so their neighbours' counts and shares take in part of that weight.", "The remaining notes are on the crystal's structure and ground state.", "r²SCAN puts the magnetic metals Cr, Fe and Co too low in energy beside many of their compounds, so one that has been made can seem unstable, most of all where that element is among its competing phases.", "r²SCAN can give a metal moments that are too large, or that the real one lacks, and can choose the wrong order."], "values": {"filled_shells": {"Fe 3d": {"electrons_per_atom": 6.3, "centre_eV": -3.87, "lower_mark_eV": -5.3, "upper_mark_eV": -1.1}, "Pd 4d": {"electrons_per_atom": 9.4, "centre_eV": -2.97, "lower_mark_eV": -5.0, "upper_mark_eV": -1.1}, "Al 3p": {"electrons_per_atom": 2.0, "centre_eV": -4.02, "lower_mark_eV": -6.4, "upper_mark_eV": -0.9}}, "states_at_the_fermi_level_per_eV_per_atom": 0.46, "mean_states_per_eV_per_atom_in_ranges_from_the_fermi_level": {"−1.5 to 0 eV": 0.98, "−0.3 to 0 eV": 0.52, "0 to 0.3 eV": 0.44, "0 to 1.5 eV": 0.48}, "shares_at_the_fermi_level_percent": {"Pd 4d": 45, "Fe 3d": 21, "Al 3p": 13, "the rest": 22}, "states_at_the_fermi_level_per_eV_per_atom_of_its_element": {"Fe 3d": 1.06, "Pd 4d": 0.28, "Al 3p": 0.32}}, "structure": {"cell": {"a": 13.496, "b": 4.059, "c": 6.181, "beta": 109.54}, "sites": [["Fe", "2a", 0, 0, 0], ["Pd", "4i", 0.105, 0, 0.4618], ["Pd", "4i", 0.1753, 0, 0.9299], ["Pd", "4i", 0.3453, 0, 0.7848], ["Pd", "4i", 0.4607, 0, 0.2651], ["Al", "4i", 0.284, 0, 0.3438]], "relaxed_in": "r²SCAN", "starting_structure": "a calculated one from the Alexandria database"}, "ground_state": {"method": "r²SCAN", "program": "our DFT code", "energy_above_hull_meV_per_atom": 35, "magnetic_order": "ferromagnetic"}, "notes_on_the_results": {"notes": ["Within 1.5 eV of the Fermi level the density of states, per eV and atom and averaged over about 0.1 eV, is highest (1.62) at the lower end of that range. Within 1.5 eV of the Fermi level it is lowest (0.40) at +0.30 eV."]}, "run_times": {"this_property": ["Our DFT code, r²SCAN single point with density of states (11 atoms, 486 k-points, 3,179-point k-mesh for the density of states, spin-polarised): 2.9 min on 16 vCPUs (AMD EPYC)."]}}